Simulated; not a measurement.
{"formula": "Ba3ThS7", "space_group": "Imm2", "property": "electric field gradients and quadrupole couplings", "method": {"name": "r²SCAN+rVV10", "program": "dft", "known_error": "In our tests on 74 crystals, 83 quadrupole couplings of various elements lay typically 10% from the measured ones, and within 25% four times in five, though small ones can be far off."}, "notes": ["The gradients are for atoms at rest. Vzz is the tensor's principal value of largest size. A coupling is the size of eQVzz/h, for the isotope's tabulated quadrupole moment Q (Stone, IAEA, INDC(NDS)-0833, 2021). A site's number counts its element's sites in the structure's order.", "Spin–orbit coupling is left out, which can move the gradients at and beside Th. In our tests it moved some heavy elements' by next to nothing, and Bi's in Bi₂Se₃ by over half.", "We haven't compared a gradient at Th with measurement, so the known error doesn't cover it.", "The remaining notes are on the crystal's structure and ground state.", "The gap in r²SCAN+rVV10 is typically 20 to 30% too narrow, by our tests."], "caution": "Some of these results are doubtful; see the notes after them.", "values": {"sites": {"Ba1": {"Vzz_1e21_V_per_m2": 2.41, "asymmetry": 0.93, "isotope": "137Ba", "quadrupole_coupling_size_MHz": 13.8, "highest_NQR_line_MHz": 7.8}, "Ba2": {"Vzz_1e21_V_per_m2": 6.26, "asymmetry": 0.43, "isotope": "137Ba", "quadrupole_coupling_size_MHz": 35.7, "highest_NQR_line_MHz": 18.4}, "Th": {"Vzz_1e21_V_per_m2": -13.2, "asymmetry": 0.79, "isotope": "229Th", "quadrupole_coupling_size_MHz": 994, "highest_NQR_line_MHz": 272}, "S1": {"Vzz_1e21_V_per_m2": 0.86, "asymmetry": 0.8, "Vzz_axis": "along a (towards a neighbouring Th)", "isotope": "33S", "quadrupole_coupling_size_MHz": 1.45, "highest_NQR_line_MHz": 0.798}, "S2": {"Vzz_1e21_V_per_m2": 26.4, "asymmetry": 0.12, "Vzz_axis": "towards a neighbouring S", "isotope": "33S", "quadrupole_coupling_size_MHz": 44.2, "highest_NQR_line_MHz": 22.2}, "S3": {"Vzz_1e21_V_per_m2": -0.76, "asymmetry": 0.15, "Vzz_axis": "at 86° to its shortest bond (to Th)", "isotope": "33S", "quadrupole_coupling_size_MHz": 1.28, "highest_NQR_line_MHz": 0.64}, "S4": {"Vzz_1e21_V_per_m2": 25.9, "asymmetry": 0.1, "Vzz_axis": "along b (towards a neighbouring S)", "isotope": "33S", "quadrupole_coupling_size_MHz": 43.5, "highest_NQR_line_MHz": 21.8}}}, "structure": {"cell": {"a": 5.598, "b": 12.074, "c": 9.168}, "sites": [["Ba", "2a", 0, 0, 0], ["Ba", "4d", 0, 0.2598, 0.2963], ["Th", "2b", 0, 0.5, 0.9119], ["S", "2a", 0, 0, 0.3519], ["S", "4c", 0.3128, 0, 0.7057], ["S", "4d", 0, 0.2688, 0.9522], ["S", "4d", 0, 0.4131, 0.6132]], "relaxed_in": "r²SCAN+rVV10", "starting_structure": "a calculated one, made by putting other elements into a structure from the Materials Project or the Crystallography Open Database and relaxing it with the learned potential PET-OMat"}, "ground_state": {"method": "r²SCAN+rVV10", "program": "dft", "energy_above_hull_meV_per_atom": 0, "magnetic_order": "none"}, "notes_on_the_results": {"notes": ["By Löwdin's projections, S1's p orbital along the axis of Vzz holds 1.53 electrons, and the two across it 1.61 each on average; S2's p orbital along the axis of Vzz holds 1.04 electrons, and the two across it 1.68 each on average; S4's p orbital along the axis of Vzz holds 1.04 electrons, and the two across it 1.68 each on average. These counts move charge from anions to cations, so they compare only between sites with like neighbours, and to about 0.03 electron. In our tests such counts followed large changes of a gradient, but not always those of about 10%.", "Where the asymmetry is near 1, Vzz's sign and axis say little."]}, "run_times": {"this_property": ["r²SCAN+rVV10 single point with electric field gradients (11 atoms, 135 k-points): 45 s on 4 vCPUs (Intel Xeon).", "r²SCAN+rVV10 single point (11 atoms, 135 k-points): 60 s on 4 vCPUs (Intel Xeon).", "Together these used 7.0 vCPU-minutes."]}}